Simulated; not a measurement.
{"formula": "InAlO3", "space_group": "R-3", "property": "Bader charges", "method": {"name": "r²SCAN, with Bader's analysis of the density", "program": "our DFT code", "known_error": "In our tests on over 100 crystals, our DFT code's and VASP's mean charges of an element differed by 0.01 e in the median, and by about 0.3 e at most, in perchlorates, where our DFT code's match a calculation with all the electrons."}, "notes": ["A Bader charge is not an oxidation state: in a salt it's usually smaller, and in an alloy it also counts how the atoms share the space.", "Our own script averages the atoms' charges, and gives any maximum of the density on a bond between two like atoms of a non-metal or metalloid to those atoms.", "The remaining notes are on the crystal's structure and ground state.", "The gap in r²SCAN is typically 20 to 30% too narrow, by our tests."], "caution": "The crystal's structure or ground state is in some doubt; see the notes after the results.", "values": {"mean_charges_e": {"In": 1.95, "Al": 2.59, "O": -1.51}, "mean_basin_volumes_Å3": {"In": 11.5, "Al": 3.3, "O": 12.6}}, "structure": {"cell": {"a": 5.095, "c": 14.016}, "sites": [["In", "6c", 0, 0, 0.1362], ["Al", "6c", 0, 0, 0.3457], ["O", "18f", 0.0175, 0.3839, 0.9243]], "relaxed_in": "r²SCAN", "starting_structure": "a calculated one from the Open Quantum Materials Database"}, "ground_state": {"method": "r²SCAN", "program": "our DFT code", "energy_above_hull_meV_per_atom": 60, "magnetic_order": "none"}, "notes_on_the_results": {"notes": ["The remaining notes are on the crystal's structure and ground state.", "Another structure of this formula, one from the Materials Project in space group P6_3/mmc, lies 28 meV per atom below the crystal."]}, "run_times": {"this_property": ["Our DFT code, r²SCAN single point with Bader charges (10 atoms, 432 k-points): 11 s on 4 vCPUs (AMD EPYC)."]}}